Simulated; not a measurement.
{"formula": "La3BiO4Se3", "space_group": "Amm2", "property": "effective masses", "method": {"name": "r²SCAN without spin–orbit coupling or phonons, as the bare bands' conductivity masses, averaged over each edge's carriers at 300 K", "program": "The DFT code and BoltzTraP2 26.3.1", "known_error": "Without spin–orbit coupling, masses in compounds of Tl, Pb, Bi, Po or At can be far off, and in our tests on two lead chalcogenides were about four times the measured ones or more."}, "notes": ["A carrier's mass is the harmonic mean over directions.", "The distance to the next band is the least at one k-point, among the states within 0.1 eV of the edge.", "Spin–orbit coupling on its heavy atoms can change the masses markedly.", "Coordinates of k are in the reciprocal axes of the conventional cell.", "The remaining notes are on the crystal's structure and ground state.", "Without spin–orbit coupling, the gap in r²SCAN of a compound of Pb, Bi or Po can be far wider than the real one, as it is in PbTe and Bi₂Te₃.", "With spin–orbit coupling a gap in r²SCAN is usually too narrow, so it needn't be nearer the real one than the gap without."], "values": {"electron_mass_mₑ": 0.31, "electron_masses_by_direction_mₑ": {"along a": 0.11, "along b": 2.2, "along c": 5.8}, "electron_density_of_states_mass_mₑ": 0.9, "effective_density_of_conduction_states_at_300_K_per_cm3": 2.2e+19, "conduction_bottom_at": "zone-boundary point k = (0.5, 0, 0)", "distance_to_the_next_conduction_band_eV": 0.17, "hole_mass_mₑ": 1.0, "hole_masses_by_direction_mₑ": {"along b": 0.48, "along a": 1.3, "along c": 7.8}, "hole_density_of_states_mass_mₑ": 1.6, "effective_density_of_valence_states_at_300_K_per_cm3": 5e+19, "valence_top_at": "zone-boundary point k = (0.5, 0, 0)", "distance_to_the_next_valence_band_eV": 0.06}, "structure": {"cell": {"a": 8.495, "b": 4.069, "c": 13.265}, "sites": [["La", "2a", 0, 0, 0], ["La", "4c", 0.2378, 0, 0.3121], ["Bi", "2b", 0.5, 0, 0.9776], ["O", "2a", 0, 0, 0.4127], ["O", "2b", 0.5, 0, 0.3862], ["O", "4c", 0.2494, 0, 0.9084], ["Se", "2a", 0, 0, 0.6892], ["Se", "4c", 0.3534, 0, 0.6407]], "relaxed_in": "r²SCAN", "starting_structure": "a calculated one, made by putting other elements into a structure from the Materials Project or the Crystallography Open Database and relaxing it with the learned potential PET-OMat"}, "ground_state": {"method": "r²SCAN", "program": "dft", "energy_above_hull_meV_per_atom": 25, "magnetic_order": "none"}, "run_times": {"this_property": ["r²SCAN single point with band energies (11 atoms, 48 k-points, bands at 56 k-points): 23 s on 4 vCPUs (AMD EPYC).", "r²SCAN single point with band energies, 5 runs (11 atoms, 48 k-points): from 18 s (bands at 255 k-points) to 38 s (bands at 320 k-points) on 16 vCPUs (AMD EPYC), summing to 2.2 min.", "BoltzTraP2, band interpolation and Boltzmann transport (11 atoms, 4 bands, 705 irreducible k-points): 23 s on 4 vCPUs (AMD EPYC).", "Together these used 39 vCPU-minutes."]}}